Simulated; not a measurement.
{"material": "amorphous Tb₀.₈Sr₀.₂O₁.₄ on 4H-SiC", "family": "amorphous insulators on GaN and silicon carbide", "design": {"channel": "4H-SiC", "host": "Tb", "guest": "Sr", "share": 0.2, "nitrogen": 0}, "what": "one cell of amorphous Tb₀.₈Sr₀.₂O₁.₄", "formula": "Sr8Tb32O56", "method": "Quenched from the melt with the learned potential PET-MAD, which also gave the vibrations, and relaxed with its cell in r²SCAN (our DFT code). The gap with vibrations is from one snapshot, so its difference from the gap at rest is noisy. A gap is at Γ. It passes over one filled level for every 20 anions, and up to as many empty ones that are spread over fewer than ten atoms. The optical permittivity is from r²SCAN in VASP.", "check_against_measurements": {"summary": "Barriers for holes were compared with 18 photoemission values from three groups, mostly of simple oxides on GaN. A change of insulator within one group's values was 0.63 eV off, against 1.03 eV for predicting no change, but among the metal oxides alone it was hardly better than predicting no change. Barriers for electrons failed the same check (1.6 eV off, no better than no change), and oxynitrides, the interface's own dipole and the other properties are unchecked.", "properties": {"barrier for holes": {"bar": "missed, with an error in a change of 0.63 eV, where 0.5 was allowed and predicting no change gives 1.03", "least_change_taken_as_resolved": "0.65 eV"}}, "failed": {"barrier for electrons": "an error in a change of 1.63 eV, against a bar of 0.50 and 1.60 for predicting no change"}}, "known_limit": "Against 12 measured cases on GaN and SiC, ten of this method's conduction edges were within about 0.8 eV, as often high as low. MgO's was about 3 eV too low, and that of an oxide of Al and Ti 1.5 eV too high. So a change in the barrier for electrons between insulators was no better than predicting none. Where our DFT code holds a lanthanide's 4f shell in the core, it uses pslibrary's PAW files with an added f projector. That projector was set by agreement with VASP, so a repeat in VASP isn't wholly independent.", "caveats": ["The learned potential treated Tb as Y. DFT has Tb with its 4f shell in the core, so the edges leave out any 4f levels.", "By our own rule, a cell is partly crystallised if its cations' strongest Bragg peak is over half a perfect crystal's. Glassy ones have 0.15 to 0.4 of it, and some lie between.", "The hybrid's gaps of these glasses can miss those of real films by about 2 eV either way. Silica's is 9.9 eV against a measured 8.9 (Afanas'ev and Stesmans, 2000), and MgO's barriers on GaN are 2.3 eV for holes and 0.1 for electrons, against a measured 1.2 and 2.8 (Supardan and colleagues, 2019)."], "quench_ps": 13.8, "partly_crystallised": false, "density_g_cm3": 7.114, "optical_permittivity_zz": 3.717, "gap_ev": {"r2scan": 3.805, "hse06": 4.745, "dielectric_dependent_pbe0": 5.64, "dielectric_dependent_pbe0_with_vibrations": 5.409}, "cations": {"Sr": {"anions_around": 5.5, "median_bond_angstrom": 2.525}, "Tb": {"anions_around": 5.906, "median_bond_angstrom": 2.282}}, "largest_force_left_ev_angstrom": 0.025, "structure_from_learned_potential": {"lattice_angstrom": [[11.591, 0.0, 0.0], [0.0, 11.591, 0.0], [0.0, 0.0, 11.591]], "sites_fractional": [["O", 0.2868, 0.594, 0.2174], ["Tb", 0.1822, 0.3727, 0.5993], ["Tb", 0.8055, 0.4211, 0.5886], ["O", 0.2625, 0.0167, 0.5153], ["Tb", 0.0769, 0.1988, 0.3795], ["Tb", 0.4117, 0.699, 0.3578], ["O", 0.9412, 0.416, 0.1358], ["O", 0.5099, 0.5807, 0.961], ["O", 0.9968, 0.0211, 0.4379], ["O", 0.4678, 0.9068, 0.7625], ["Tb", 0.8588, 0.935, 0.549], ["O", 0.7783, 0.8083, 0.4109], ["Tb", 0.9141, 0.7616, 0.2942], ["O", 0.0151, 0.6129, 0.2406], ["Tb", 0.204, 0.7249, 0.0906], ["Sr", 0.4917, 0.4778, 0.6181], ["Tb", 0.8453, 0.0743, 0.279], ["O", 0.6473, 0.7615, 0.8919], ["Tb", 0.7812, 0.6724, 0.7946], ["O", 0.1387, 0.879, 0.9781], ["Tb", 0.1204, 0.4596, 0.1738], ["Sr", 0.3993, 0.935, 0.1606], ["O", 0.9568, 0.0625, 0.002], ["O", 0.8011, 0.7336, 0.138], ["O", 0.7485, 0.2408, 0.9458], ["Tb", 0.6253, 0.9044, 0.3349], ["O", 0.2076, 0.8616, 0.2175], ["O", 0.4448, 0.3147, 0.9271], ["Tb", 0.1393, 0.0502, 0.6457], ["O", 0.5419, 0.8005, 0.4817], ["Sr", 0.3467, 0.4319, 0.3558], ["O", 0.9965, 0.172, 0.2125], ["O", 0.2252, 0.3455, 0.0584], ["O", 0.0961, 0.2134, 0.5697], ["O", 0.6868, 0.5641, 0.6628], ["O", 0.1205, 0.3899, 0.3581], ["O", 0.7575, 0.8022, 0.6574], ["O", 0.8287, 0.5505, 0.4452], ["Tb", 0.8451, 0.8984, 0.0404], ["Tb", 0.896, 0.5845, 0.0579], ["Tb", 0.3777, 0.2273, 0.0851], ["Sr", 0.6465, 0.413, 0.9145], ["O", 0.7143, 0.9746, 0.1731], ["O", 0.253, 0.1188, 0.7806], ["O", 0.2193, 0.8736, 0.732], ["Tb", 0.4625, 0.7257, 0.8522], ["O", 0.6366, 0.3187, 0.6636], ["Tb", 0.3729, 0.1435, 0.4085], ["Tb", 0.62, 0.6729, 0.0856], ["O", 0.2048, 0.3926, 0.7858], ["O", 0.4939, 0.0968, 0.565], ["O", 0.0389, 0.7558, 0.4484], ["O", 0.5143, 0.5617, 0.4305], ["O", 0.3567, 0.3157, 0.5401], ["O", 0.7917, 0.2906, 0.4574], ["Tb", 0.2262, 0.6926, 0.6347], ["Sr", 0.7662, 0.4035, 0.2766], ["O", 0.2418, 0.0986, 0.0222], ["O", 0.98, 0.9644, 0.7055], ["O", 0.2978, 0.7888, 0.4807], ["Sr", 0.8711, 0.1308, 0.8129], ["O", 0.7349, 0.0347, 0.425], ["O", 0.7584, 0.2126, 0.1828], ["O", 0.8529, 0.5184, 0.876], ["Tb", 0.4184, 0.9192, 0.5667], ["O", 0.4766, 0.0728, 0.0304], ["Sr", 0.4384, 0.216, 0.731], ["Tb", 0.047, 0.8271, 0.8214], ["O", 0.3577, 0.7961, 0.9905], ["Tb", 0.1023, 0.0221, 0.1279], ["O", 0.8995, 0.7605, 0.9188], ["O", 0.9996, 0.2949, 0.8855], ["O", 0.2109, 0.5452, 0.5183], ["Tb", 0.1723, 0.2424, 0.9035], ["O", 0.733, 0.9969, 0.9196], ["Tb", 0.6687, 0.1702, 0.5429], ["O", 0.7148, 0.5164, 0.0987], ["Tb", 0.1597, 0.9039, 0.3941], ["O", 0.3716, 0.6187, 0.7304], ["O", 0.2101, 0.0935, 0.301], ["O", 0.9545, 0.9201, 0.2055], ["O", 0.992, 0.4517, 0.6234], ["Tb", 0.6568, 0.9252, 0.7711], ["Tb", 0.6568, 0.1133, 0.0483], ["Tb", 0.6849, 0.6764, 0.5083], ["Tb", 0.0309, 0.4875, 0.8165], ["O", 0.4566, 0.9863, 0.3521], ["Sr", 0.3274, 0.4875, 0.9322], ["O", 0.4192, 0.2614, 0.2652], ["O", 0.5271, 0.7685, 0.2246], ["O", 0.0717, 0.6606, 0.7408], ["Tb", 0.0334, 0.5607, 0.4424], ["Tb", 0.905, 0.2524, 0.056], ["O", 0.748, 0.0519, 0.663], ["Tb", 0.2986, 0.9609, 0.8893], ["O", 0.1029, 0.5764, 0.003]]}, "structure_after_r2scan": {"lattice_angstrom": [[11.641, -0.101, 0.107], [-0.101, 11.893, 0.022], [0.107, 0.022, 11.27]], "sites_fractional": [["O", 0.2886, 0.5951, 0.2091], ["Tb", 0.1834, 0.3765, 0.586], ["Tb", 0.804, 0.432, 0.5966], ["O", 0.2562, 0.0271, 0.4933], ["Tb", 0.1047, 0.196, 0.3688], ["Tb", 0.4081, 0.6958, 0.3627], ["O", 0.9363, 0.4154, 0.1458], ["O", 0.5157, 0.5766, 0.954], ["O", 0.006, 0.02, 0.4384], ["O", 0.4611, 0.9044, 0.7646], ["Tb", 0.855, 0.9371, 0.5535], ["O", 0.775, 0.8129, 0.4179], ["Tb", 0.9067, 0.7528, 0.2977], ["O", 0.0237, 0.6211, 0.229], ["Tb", 0.1909, 0.7214, 0.0932], ["Sr", 0.4877, 0.4767, 0.6231], ["Tb", 0.856, 0.0654, 0.2804], ["O", 0.646, 0.7685, 0.9084], ["Tb", 0.7716, 0.6728, 0.8031], ["O", 0.1339, 0.8767, 0.971], ["Tb", 0.1186, 0.4584, 0.1731], ["Sr", 0.3998, 0.9274, 0.1607], ["O", 0.9447, 0.0553, 0.0099], ["O", 0.7943, 0.7252, 0.1426], ["O", 0.7518, 0.2413, 0.9526], ["Tb", 0.6248, 0.9057, 0.3413], ["O", 0.2033, 0.8677, 0.2146], ["O", 0.4265, 0.3089, 0.9264], ["Tb", 0.1336, 0.0552, 0.6354], ["O", 0.5332, 0.8, 0.4906], ["Sr", 0.3595, 0.432, 0.3417], ["O", 0.0085, 0.1652, 0.2116], ["O", 0.2224, 0.3417, 0.0659], ["O", 0.0952, 0.218, 0.5659], ["O", 0.6783, 0.5665, 0.6675], ["O", 0.1298, 0.3882, 0.3608], ["O", 0.7524, 0.8035, 0.6659], ["O", 0.8289, 0.5602, 0.4468], ["Tb", 0.8352, 0.8925, 0.0405], ["Tb", 0.8914, 0.5791, 0.06], ["Tb", 0.3663, 0.2157, 0.0998], ["Sr", 0.6455, 0.4043, 0.9101], ["O", 0.7156, 0.9727, 0.1774], ["O", 0.2542, 0.1168, 0.7681], ["O", 0.2168, 0.8769, 0.716], ["Tb", 0.4616, 0.7257, 0.8551], ["O", 0.6317, 0.3214, 0.6783], ["Tb", 0.3917, 0.1522, 0.4026], ["Tb", 0.6156, 0.6662, 0.0915], ["O", 0.2107, 0.3992, 0.7779], ["O", 0.4965, 0.0994, 0.5691], ["O", 0.0351, 0.7503, 0.4531], ["O", 0.5174, 0.564, 0.43], ["O", 0.3595, 0.3178, 0.5298], ["O", 0.7811, 0.305, 0.4675], ["Tb", 0.2318, 0.6906, 0.6354], ["Sr", 0.7503, 0.3935, 0.2775], ["O", 0.2366, 0.0951, 0.0075], ["O", 0.9769, 0.9658, 0.7078], ["O", 0.2929, 0.7943, 0.4769], ["Sr", 0.8729, 0.1276, 0.8192], ["O", 0.7385, 0.0376, 0.4312], ["O", 0.7682, 0.2056, 0.1942], ["O", 0.8522, 0.5153, 0.8689], ["Tb", 0.4084, 0.9268, 0.5635], ["O", 0.4751, 0.0736, 0.0394], ["Sr", 0.4355, 0.2204, 0.73], ["Tb", 0.0431, 0.8242, 0.8128], ["O", 0.3484, 0.7905, 0.9903], ["Tb", 0.1001, 0.015, 0.1155], ["O", 0.8995, 0.7532, 0.921], ["O", 0.0077, 0.2913, 0.8858], ["O", 0.2207, 0.552, 0.5078], ["Tb", 0.1843, 0.2472, 0.8956], ["O", 0.7276, 0.9999, 0.9246], ["Tb", 0.6725, 0.1738, 0.5518], ["O", 0.7113, 0.5124, 0.0995], ["Tb", 0.151, 0.8913, 0.3967], ["O", 0.3733, 0.6195, 0.7314], ["O", 0.2506, 0.1327, 0.2657], ["O", 0.9531, 0.9085, 0.2074], ["O", 0.9957, 0.4566, 0.6156], ["Tb", 0.6499, 0.9271, 0.7758], ["Tb", 0.6567, 0.1145, 0.06], ["Tb", 0.6771, 0.6775, 0.5103], ["Tb", 0.0354, 0.4878, 0.8168], ["O", 0.4604, 0.9877, 0.3557], ["Sr", 0.3298, 0.4859, 0.9406], ["O", 0.4569, 0.2719, 0.262], ["O", 0.525, 0.77, 0.2293], ["O", 0.0748, 0.6589, 0.7374], ["Tb", 0.0353, 0.5624, 0.4451], ["Tb", 0.9107, 0.2517, 0.0613], ["O", 0.7487, 0.0532, 0.6698], ["Tb", 0.2946, 0.959, 0.8791], ["O", 0.1037, 0.5672, 0.996]]}, "run_times": ["r²SCAN and HSE06 on the channel's crystal in our DFT code (8 atoms): 8 s on 16 vCPUs (Intel Xeon).", "melt, quench and vibrations of the glass with PET-MAD, 6 runs (96 atoms): 1,608 to 1,834 s each on 4 vCPUs (AMD EPYC).", "r²SCAN relaxation of the glass in our DFT code, 6 runs (96 atoms): 208 to 1,047 s each on 16 vCPUs (Intel Xeon).", "levels of the glass in our DFT code, once with HSE06 and twice with dielectric-dependent PBE0, 6 runs (96 atoms): 260 to 609 s each on 16 vCPUs (Intel Xeon).", "melt and quench of the insulator on the channel with PET-MAD, 10 runs (276 atoms): 628 to 2,220 s each on 16 vCPUs (AMD EPYC, Intel Xeon).", "r²SCAN relaxation of the stack in our DFT code, 10 runs (372 atoms): 329 to 568 s each on 16 vCPUs (Intel Xeon)."]}